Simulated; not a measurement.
{"material": "amorphous ZnSnO₃", "defect": "Ga in place of Zn", "method": "These results are calculated by density functional theory, in the hybrid HSE06 unless a key names another functional. The film is modelled by 6 periodic cells, with no surface, which were chosen from 8 for a low energy and a wide gap. First the learned potential PET-MAD-S 1.6 quenched them from the melt at about 60 K/ps, with springs to keep hot anions from pairing. r²SCAN then aged each by keeping whichever of over 100 local disturbances lowered it, and r²SCAN+rVV10 relaxed it to zero stress. Plain r²SCAN then relaxed its atoms once more. Each site is a random Zn atom of a cell. The film only relaxes about the defect, and isn't melted or annealed with it, so an impurity that was there during growth may be bonded otherwise. Our plane-wave PAW DFT code relaxed each charge at fixed volume and spin, first in r²SCAN (500 eV) from distorted starts and from the neighbouring charges' structures, and then in HSE06 (450 eV) from the best of those, at the k-point (¼, ¼, ¼), with Γ too for the band edges. Spin–orbit coupling and zero-point motion are left out. Charged cells have Kumagai and Oba's correction, and vertical levels that of Gake et al., both in our own code, with the film's dielectric constants from perturbation theory in r²SCAN, at Γ in one to three of its cells.", "known_error": "In our tests, mostly on vacancies, H and main-group guests in oxides and nitrides, a site's thermodynamic level in HSE06 moved by 0.05 eV in VASP at the same structures (root mean square), by 0.2 in a cell four times as large, and by 0.2 with 60% more starts, which moved a mean of six sites by 0.1. Most hardly moved, and a few by 1 eV or more. Those starts moved HSE06's vertical levels by 0.4 eV, and formation energies in both HSE06 and r²SCAN by 0.2, apart from two sites in Si₃N₄. Where we compared them, HSE06's gaps of such cells lay from about 1.5 eV under measured ones (SiO₂ and AlN) to about 1 over (Nb₂O₅), so whether a level near an edge is in a real film's gap isn't settled.", "check_against_measurements": "In HSE06, eleven vertical levels in amorphous oxides were 0.9 eV from measured absorption, photoemission and detrapping energies (root mean square), which misses our bar of 0.6, though an absorption also has the attraction that these leave out. The error in a change was 1.2 eV, against 2.1 for predicting none. HSE06's thermodynamic levels in two silicate glasses failed against redox potentials in melts: under 80% of pairs were in order, and changes were worse than predicting none. A melt compensates each charge and these cells don't, and the errors follow the defect's charge, by about 1 eV for each unit.", "definitions": "A level is the Fermi level at which two relaxed charges are equal in energy, whatever barrier lies between them. A vertical level keeps the atoms of its first charge, and has no attraction between electron and hole. Each method's edges are its own highest filled and lowest empty levels of the same cell with nothing added. They can be tail states, and they and the film's own traps can lie on the miscoordinated atoms that a fast quench leaves. U is the level at which a charge gains an electron less that at which it loses one. It is given only at sites where every carrier is on or beside the defect, and the spin on the Ga changes in both steps with no bond between anions made or broken, so its mean needn't be the difference of the mean levels. A carrier counts as spread if under about half of it lies in a sphere of 15 atoms' volume. So small a cell can't hold a shallow, hydrogen-like state. A state with no unpaired electron is spin-restricted. Each method has its own state of each charge, which is the lowest that it found, except that one with a spread carrier has to be 0.7 eV lower to count, and one with a carrier trapped elsewhere 0.5 eV. Charges that weren't tried can be lower, as the film itself can trap further carriers. A bond is any contact within 0.45 Å of the covalent radii's sum that no third atom bridges at over 80°. Formation energies have the Fermi level at the method's own valence edge, and exchange atoms with α-Ga and hcp Zn. They leave out what the glass itself gained, where undoing the defect shows a gain. If the Ga held all the change, its formal valence would be the charge plus 2. An atom's spin or share is that in its Voronoi cell.", "charges_tried": ["+1", "0", "−1"], "site": "2 of 6", "place_angstrom": [4.76, 1.12, 6.81], "bonds_of_the_Zn_that_was_there_in_r2scan": "O at 1.87, O at 2.01, O at 2.07, O at 2.12 Å", "the_host_cells_atoms_by_number_of_bonds_in_r2scan": {"O": {"3": 45, "4": 18}, "Sn": {"5": 6, "6": 15}, "Zn": {"3": 1, "4": 16, "5": 4}}, "structure_before_relaxing_made_from_the_r2scan_host": {"lattice_angstrom": [[10.832, 0.157, 0.045], [0.161, 10.828, 0.126], [0.05, 0.124, 10.786]], "positions_angstrom": {"O1": [7.28, -0.57, 0.47], "O2": [10.28, 3.53, 4.04], "O3": [2.62, 6.85, 2.33], "O4": [10.74, 2.54, 8.62], "O5": [5.34, 1.03, 0.39], "O6": [4.28, 2.23, 5.21], "O7": [0.46, 10.65, 7.97], "O8": [9.92, 6.3, 5.51], "O9": [4.39, 8.04, 4.31], "O10": [1.92, 6.47, 4.87], "O11": [2.83, 9.47, 8.55], "O12": [0.17, 2.83, 1.3], "O13": [7.66, 4.17, 1.11], "O14": [9.12, 6.74, 0.62], "O15": [7.57, 5.59, 3.53], "O16": [1.75, 1.35, 4.8], "O17": [0.41, 8.41, 3.28], "O18": [4.75, 5.29, 4.32], "O19": [4.87, 3.87, 10.19], "O20": [6.71, 4.65, 6.32], "O21": [9.94, 0.94, 10.78], "O22": [2.7, 4.18, 1.03], "O23": [7.06, 5.13, 9.09], "O24": [1.08, 6.51, 10.76], "O25": [10.76, 5.83, 2.49], "O26": [5.93, 1.9, 8.03], "O27": [9.7, 0.95, 5.51], "O28": [4.84, 3.27, 2.33], "O29": [9.82, 4.44, -0.44], "O30": [8.26, 7.7, 7.91], "O31": [2.02, 3.95, 3.64], "O32": [3.64, 6.99, 9.78], "O33": [3.99, 10.4, 5.9], "O34": [1.18, 4.23, 6.24], "O35": [2.93, 9.92, 3.08], "O36": [1.48, 7.09, 7.54], "O37": [-1.18, 8.91, 6.09], "O38": [4.21, 9.32, 0.66], "O39": [2.71, 1.56, 2.23], "O40": [9.89, 5.79, 8.17], "O41": [9.67, 9.1, 1.05], "O42": [6.54, 8.41, 2.37], "O43": [10.62, 8.41, 9.11], "O44": [4.95, 7.73, 7.36], "O45": [5.39, 0.21, 3.29], "O46": [6.78, 7.31, 10.35], "O47": [8.55, 10.86, 8.56], "O48": [5.07, 6.04, 1.7], "O49": [1.81, 4.07, 9.32], "O50": [3.94, 4.8, 7.3], "O51": [1.45, 9.39, 5.44], "O52": [8.63, 10.2, 3.62], "O53": [1.51, 9.02, 11.17], "O54": [6.7, 10.35, 6.12], "O55": [0.16, 11.2, 2.95], "O56": [2.75, 1.19, 10.45], "O57": [2.77, 1.43, 7.46], "O58": [6.71, 7.42, 5.26], "O59": [8.24, 1.8, 1.86], "O60": [7.07, 2.43, 4.32], "O61": [7.81, 2.42, 9.65], "O62": [5.51, -0.72, 8.87], "O63": [8.64, 2.92, 6.92], "Sn64": [5.4, 8.87, 5.83], "Sn65": [10.45, 10.08, 4.61], "Sn66": [9.1, 2.76, 0.29], "Sn67": [3.53, 0.73, 3.95], "Sn68": [3.55, 4.93, 2.71], "Sn69": [5.7, 10.12, 1.67], "Sn70": [0.89, 2.21, 3.1], "Sn71": [9.3, 10.88, 1.84], "Sn72": [7.09, 3.52, 8.0], "Sn73": [5.95, 6.79, 3.45], "Sn74": [2.37, 8.17, 3.92], "Sn75": [1.81, 7.9, 9.37], "Sn76": [9.7, 1.3, 7.5], "Sn77": [2.15, 10.49, 6.96], "Sn78": [0.85, 4.44, 0.28], "Sn79": [6.75, 0.69, 9.56], "Sn80": [0.47, 5.12, 4.43], "Sn81": [0.2, 7.51, 1.44], "Sn82": [3.96, 2.6, 11.47], "Sn83": [10.29, 7.51, 7.21], "Sn84": [8.54, 6.44, 9.51], "Zn85": [8.84, 2.72, 4.95], "Zn86": [5.46, 8.07, 9.18], "Zn87": [2.52, 2.88, 5.98], "Zn88": [5.37, 5.97, 6.77], "Zn89": [6.1, 5.05, 0.19], "Zn90": [3.61, 4.97, 9.21], "Zn91": [3.83, 7.4, 0.88], "Zn92": [5.63, 3.63, 4.93], "Zn93": [10.32, 10.14, 9.84], "Zn94": [1.72, 2.03, 9.06], "Zn95": [7.82, 8.21, 0.88], "Zn96": [8.82, 5.42, 2.09], "Zn97": [2.51, 5.79, 6.59], "Zn98": [2.32, 10.43, 1.28], "Zn99": [7.88, -1.35, 7.1], "Zn100": [8.05, 5.95, 5.42], "Zn101": [3.93, 10.55, 9.74], "Zn102": [11.06, 4.34, 8.01], "Zn103": [6.79, 3.03, 2.44], "Zn104": [7.26, 11.3, 4.49], "Ga105": [4.76, 1.12, 6.81]}}, "gap_in_hse06_ev": 2.52, "gap_in_r2scan_ev": 1.28, "levels": [{"charges": "+1/0", "above_valence_edge_in_hse06_ev": null, "below_conduction_edge_in_hse06_ev": null, "notes_on_hse06": ["Here there is no value, as a carrier is spread over the cell at charge 0."]}, {"charges": "0/−1", "above_valence_edge_in_hse06_ev": null, "below_conduction_edge_in_hse06_ev": null, "notes_on_hse06": ["Here there is no value, as a carrier is spread over the cell at charge 0 and −1."]}], "states_in_hse06": [{"charge": "+1", "unpaired_electrons": 0, "lowest_of_the_charges_tried_at_fermi_levels": "throughout the gap", "formation_energy_in_r2scan_ev": -1.91, "correction_included_in_hse06_ev": 0.13, "bonds_of_the_added_Ga": "O at 1.86, O at 1.99, O at 2.01, O at 2.04, O at 2.05 Å", "unpaired_electrons_tried_in_either_method": [0], "starts": {"HSE06": 1, "r²SCAN": 6}, "largest_force_ev_per_angstrom": 0.013, "relaxed_positions_of_atoms_that_moved_over_0.15_angstrom": {"O4": [10.82, 2.5, 8.45], "O5": [5.17, 0.96, 0.31], "O6": [4.39, 2.09, 5.39], "O26": [5.96, 2.05, 7.91], "O30": [8.26, 7.69, 7.7], "O35": [3.05, 9.9, 2.97], "O38": [4.45, 9.11, 0.36], "O46": [6.87, 7.68, 10.12], "O55": [0.27, 11.18, 2.84], "O56": [2.57, 1.18, 10.57], "O57": [2.88, 1.32, 7.51], "O62": [5.24, -0.28, 8.54], "Sn84": [8.45, 6.61, 9.43], "Zn86": [5.23, 8.16, 9.26], "Zn88": [5.41, 5.99, 6.94], "Zn89": [6.08, 4.8, 0.24], "Zn98": [1.9, 10.55, 1.45], "Zn101": [3.78, 10.58, 9.85], "Ga105": [4.79, 0.95, 6.98]}}, {"charge": "0", "unpaired_electrons": 1, "carriers": "some spread over the cell", "bonds_of_the_added_Ga": "O at 1.86, O at 2.00, O at 2.02, O at 2.04, O at 2.05 Å", "atoms_with_most_spin": [{"atom": "Sn69", "spin": 0.03, "from_the_added_atom_angstrom": 5.6, "bonds": "O at 1.99, O at 1.99, O at 2.02, O at 2.08, O at 2.10 Å"}], "unpaired_electrons_tried_in_either_method": [1], "starts": {"HSE06": 2, "r²SCAN": 10}, "largest_force_ev_per_angstrom": 0.03, "relaxed_positions_of_atoms_that_moved_over_0.15_angstrom": {"O4": [10.82, 2.5, 8.45], "O5": [5.16, 0.95, 0.31], "O6": [4.38, 2.11, 5.4], "O26": [5.96, 2.05, 7.92], "O30": [8.25, 7.68, 7.67], "O35": [3.07, 9.89, 2.95], "O38": [4.46, 9.1, 0.35], "O46": [6.89, 7.73, 10.1], "O55": [0.27, 11.17, 2.83], "O56": [2.55, 1.17, 10.58], "O57": [2.88, 1.33, 7.52], "O62": [5.23, -0.29, 8.54], "Sn84": [8.45, 6.62, 9.42], "Zn86": [5.24, 8.21, 9.26], "Zn88": [5.43, 6.0, 7.0], "Zn89": [6.07, 4.8, 0.24], "Zn92": [5.63, 3.64, 5.08], "Zn98": [1.89, 10.55, 1.44], "Zn101": [3.77, 10.58, 9.85], "Ga105": [4.79, 0.96, 6.98]}}, {"charge": "−1", "unpaired_electrons": 0, "carriers": "some spread over the cell", "bonds_of_the_added_Ga": "O at 1.86, O at 2.00, O at 2.02, O at 2.04, O at 2.04 Å", "unpaired_electrons_tried_in_either_method": [0, 2], "starts": {"HSE06": 1, "r²SCAN": 19}, "largest_force_ev_per_angstrom": 0.014, "relaxed_positions_of_atoms_that_moved_over_0.15_angstrom": {"O4": [10.83, 2.49, 8.42], "O5": [5.15, 0.93, 0.3], "O6": [4.38, 2.11, 5.41], "O26": [5.97, 2.04, 7.92], "O30": [8.25, 7.66, 7.65], "O35": [3.08, 9.89, 2.92], "O38": [4.47, 9.08, 0.33], "O46": [6.92, 7.77, 10.07], "O51": [1.54, 9.45, 5.33], "O55": [0.26, 11.16, 2.82], "O56": [2.54, 1.16, 10.58], "O57": [2.88, 1.33, 7.52], "O58": [6.78, 7.52, 5.15], "O62": [5.22, -0.3, 8.54], "Sn84": [8.47, 6.63, 9.41], "Zn86": [5.25, 8.26, 9.25], "Zn88": [5.46, 6.0, 7.07], "Zn89": [6.07, 4.8, 0.23], "Zn92": [5.62, 3.65, 5.09], "Zn98": [1.87, 10.55, 1.44], "Zn101": [3.76, 10.58, 9.86], "Ga105": [4.79, 0.95, 6.98]}}]}